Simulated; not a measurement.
{"subject": "A step of wet etching: the Ti–N bond of Ti(OH)₃–NHTi(OH)₃, attacked in water by NH₂OH, by its O, with 3 further water molecules", "context": "The cluster is a free molecule that stands for one site of the oxidised surface of a nitride of Ti, with no lattice to hold it. A metal starts with at most four neighbours here, fewer than it has in many solids, and so may react far more easily than its film. Its levels include its uptake of water, which is taken to be fast, so they aren't like for like with a nonmetal's. It can take up only the case's own few waters, which it shares with any second metal, so it may still have too few. The etchant is met in hydroxylamine strippers. Clusters and etchants are crossed systematically, so this needn't be a workable etch, and one step's rate isn't a film's etch rate.", "cluster_smiles": "[OH][Ti]([OH])([OH])[NH:2][Ti:1]([OH])([OH])[OH]", "etchant_smiles": "[OH:3]N", "numbered_atoms": "1 is the centre, 2 leaves it, and 3 or an atom like it attacks. Protons on N, O, S and halogens are free to move, so the names are of the starting forms.", "total_charge": 0, "method": {"search": "A learned potential (OrbMol-v2), with a correction for the solvent that we fitted to DFT, searched at random for the complexes, intermediates and saddles, with protons passing directly or by way of the other molecules. It kept only paths on which the named etchant breaks the named bond, though a water may bind the centre too, and which leave the cluster's other bonds whole. So an attack by another of the molecules, on another bond or on a capping group may be faster. It also left out structures with a further bridge to a metal, which can be much lower. Most of that search ran on a quicker network that we taught to copy the potential, which then refined the lowest. A second search tried more of the waters on each metal, and other ways of sharing them and their protons, at the minima and saddles of the likelier paths, and a third did so again at those that then seemed to decide the barrier. DFT converged those that seemed clearly lower, and ωB97M-V chose among them. B3LYP-D4 binds each of a metal's ligands about 10 kJ/mol more weakly than ωB97M-V. That, and its liking for H₃O⁺, were then allowed for in choosing those forms, the paths and the side wells. All structures are closed shells, so no path by way of radicals, or of the solid's own electrons and holes, was searched.", "structures_and_vibrations": "B3LYP-D4 in PySCF, in a C-PCM continuum of water with SMD's radii (but at least 2 Å for metals), then converged the lowest candidates, followed each saddle downhill to both its ends by relaxations in short steps, and gave the vibrations, by differences of its forces. Its basis is def2-SVP on H to F, and def2-TZVP on heavier atoms without the main groups' f functions, with diffuse functions on N, chalcogens and halogens. Every structure, vibration and energy here is from DFT or beyond. ", "energies": "Final energies are single points by PySCF, in the def2-TZVPD basis with density fitting, in SMD's continuum of water at 25 °C, with SMD18's radii for Br and I and at least 2 Å for each metal. Elements past Kr have def2's scalar-relativistic core potentials, and there is no other relativity, no spin–orbit coupling and no counterpoise correction. The second continuum is C-PCM, with 1.2 times the van der Waals radii (1.32 Å for H, and at least 2.4 Å for metals) and no surface tensions. The values in a vacuum are on the same structures. There most ions with two or more negative charges don't bind their last electrons, which only the basis holds in. CCSD(T) is a composite estimate of its basis limit in a vacuum, with ωB97M-V's solvation energy added: Hartree–Fock in quadruple zeta, MP2's correlation extrapolated from triple and quadruple zeta (both by PySCF), and Psi4's DLPNO-CCSD(T) less its local MP2 in triple zeta, with its normal cut-offs, but for a tight one on pairs and looser ones on triples. The bases are jun-cc-pV(n+d)Z for H, B to F and Al to Cl, cc-pwCVnZ for the d block, and aug-cc-pwCVnZ less its highest diffuse shell for the heavier p block, with core potentials from Cu on. The d block's outer cores and the heavier p block's d shells are correlated, and other cores are frozen. On 14 small reactions of ours, the local approximation was 0.014 eV (0.6% of their mean size) from canonical CCSD(T) on average, and at most 0.04 eV (3%), and bound every complex a little too weakly.", "charges_and_bond_orders": "Charges, Wiberg's bond orders (both in intrinsic atomic orbitals) and frontier levels are ωB97M-V's in SMD. Atoms are numbered by their lines in that point's own structure, and angles are in degrees.", "free_energies": "A free energy adds to each method's energy the zero-point and thermal terms of a rigid rotor and harmonic oscillator, with Grimme's free-rotor entropy for soft modes, at 1 mol/L. Each state is the lowest arrangement that was found for it, with no symmetry number or entropy of conformers, so values are for one bond. Changes of conformer and of hydrogen bonds, the moves of protons away from an intermediate's centre or within the reactants' and products' complexes, and a metal's uptake of water are all taken to be fast.", "barriers_and_rates": "The barrier is the largest rise in free energy along the path, from the separate reactants, their complex, or any intermediate that is reached before that rise's top. B3LYP-D4, with estimated thermal terms, judges which minima off the path are so reached. But where such a minimum seemed deep enough to raise the barrier, and its way in lay within about 30 kJ/mol of that top, ωB97M-V at 25 °C settles it for all methods. Every method's barrier is along the path that is lowest by ωB97M-V, which needn't be its own lowest. Rates are Eyring's, with no tunnelling or recrossing. The continuum is that of pure water at 25 °C at every temperature, which is a rough stand-in for a hot or concentrated bath, and its own entropy is counted in the energy. Bringing molecules together costs a gas's entropy here, so a barrier from the separate reactants probably grows too fast with temperature, by roughly 15 kJ/mol in 100 K, and these rates give no reliable activation energy."}, "known_errors": "These calculations missed their check against measurements, in every method. On 31 measured rates of molecules in water, ωB97M-V's barriers are 13 kJ/mol (17%) off on average, which is over a hundredfold in rate. It orders 49 of 53 clearly different pairs of molecules' rates rightly, but its differences are about as far off as the measured ones are large. Against 19 etch rates of Si, Ge and their compounds, each taken as one site's barrier, it's 27 kJ/mol (30%) off, and orders only 16 of 21 clear pairs rightly, so it doesn't predict selectivities. Its 22 activation energies are 30 kJ/mol (51%) too low on average. No molecule tested an oxidation, fluoride's attack on Si, or any bond of Si or Ge but Si–O, and nothing tested HfO₂, ZrO₂, a low-k film or any III–V compound but AlN. For metals, ωB97M-V's barriers are 15 kJ/mol (29%) too low on average for eight exchanges on dissolved Al and Ga. Against nine etch rates of metals' oxides they are 44 (54%) too low, and order only 8 of 14 clear pairs rightly. In our own tests, three new searches in place of the one, with an earlier and less thorough way of following them up, moved 102 barriers by 4 kJ/mol (6%) on average, 13 of them by over 10, and by at most 26. Converging and vibrating the structures again in a triple-zeta basis on every atom moved 21 smaller cases' barriers by 1.2 kJ/mol (1.4%) on average, and by at most 4. The forces leave out the grid's response. Adding it, on a finer grid, moved 34 structures' free energies by 0.3 kJ/mol on average (0.4% of a typical barrier), and by at most 3.", "separate_reactants": {"about": "The zero of every level is the cluster alone at 1 mol/L, and the etchant together with its waters at 1 mol/L, each in the continuum. The cluster's form has NH₂(Ti)(Ti) and O(Ti) in place of the named form's NH(Ti)(Ti) and OH(Ti), since none was found that is clearly lower by ωB97M-V. Its metal has taken up no more water there, so the other levels include any that it then binds.", "cluster": {"centre": "Ti6", "centre's_charge": 1.41, "centre's_neighbours": [{"atoms": "Ti6–N5", "group": "NH₂(Ti), which leaves", "length_ang": 2.113, "bond_order": 0.47, "charge": -0.95, "hydrogen_bonds_accepted": 0}, {"atoms": "Ti6–O7", "group": "OH", "length_ang": 1.856, "bond_order": 0.87, "charge": -0.85, "hydrogen_bonds_accepted": 0, "angle_from_the_leaving_atom": 108}, {"atoms": "Ti6–O8", "group": "O", "length_ang": 1.656, "bond_order": 1.83, "charge": -0.77, "hydrogen_bonds_accepted": 0, "angle_from_the_leaving_atom": 107}, {"atoms": "Ti6–O9", "group": "OH", "length_ang": 1.886, "bond_order": 0.77, "charge": -0.84, "hydrogen_bonds_accepted": 1, "angle_from_the_leaving_atom": 105}], "highest_filled_eV": -11.114, "lowest_empty_eV": 0.473}, "etchant_with_its_waters": {"molecules": "H₃NO + 3 H₂O", "highest_filled_eV": -10.059}}, "mechanism": "binding first: the metal takes a new group, beside its waters or in place of one, and the bond breaks afterwards", "lowest_path_found": [{"point": "the reactants' complex", "molecules": "Ti₂H₁₀NO₈⁻ + H₄NO⁺ + H₂O", "free_energy_at_25_C_kJ_per_mol": {"ωB97M-V": -26.1, "PBE0-D3(BJ)": -25.0, "r²SCAN-D4": -35.9, "LC-ωPBE-D3(BJ)": -28.6, "ωB97M-V in C-PCM": -33.7}, "energy_without_thermal_terms_by_ωB97M-V_kJ_per_mol": -109.2, "centre": "Ti6", "centre's_charge": 1.4, "centre's_neighbours": [{"atoms": "Ti6–N5", "group": "NH₂(Ti), which leaves", "length_ang": 2.122, "bond_order": 0.48, "charge": -0.97, "hydrogen_bonds_accepted": 0}, {"atoms": "Ti6–O7", "group": "O", "length_ang": 1.657, "bond_order": 1.86, "charge": -0.74, "hydrogen_bonds_accepted": 0, "angle_from_the_leaving_atom": 112}, {"atoms": "Ti6–O8", "group": "OH", "length_ang": 1.934, "bond_order": 0.66, "charge": -0.88, "hydrogen_bonds_accepted": 1, "angle_from_the_leaving_atom": 132}, {"atoms": "Ti6–O9", "group": "OH", "length_ang": 1.972, "bond_order": 0.59, "charge": -0.81, "hydrogen_bonds_accepted": 2, "angle_from_the_leaving_atom": 87}, {"atoms": "Ti6–O12", "group": "OH₂", "length_ang": 2.161, "bond_order": 0.32, "charge": -0.73, "hydrogen_bonds_accepted": 0, "angle_from_the_leaving_atom": 83}]}, {"point": "saddle 1", "what": "Between the two ends of its descents, Ti6–O10 forms and H22 moves from O10 to O3.", "unstable_mode_per_cm": "622i", "that_mode_mostly_changes": ["O10–H22", "O3–H22"], "free_energy_at_25_C_kJ_per_mol": {"ωB97M-V": -16.8, "PBE0-D3(BJ)": -10.9, "r²SCAN-D4": -32.7, "LC-ωPBE-D3(BJ)": -15.5, "ωB97M-V in C-PCM": -21.7}, "energy_without_thermal_terms_by_ωB97M-V_kJ_per_mol": -90.3, "centre": "Ti6", "centre's_charge": 1.36, "centre's_neighbours": [{"atoms": "Ti6–N5", "group": "NH₂(Ti), which leaves", "length_ang": 2.218, "bond_order": 0.39, "charge": -0.95, "hydrogen_bonds_accepted": 0}, {"atoms": "Ti6–O7", "group": "O", "length_ang": 1.659, "bond_order": 1.87, "charge": -0.74, "hydrogen_bonds_accepted": 0, "angle_from_the_leaving_atom": 99}, {"atoms": "Ti6–O8", "group": "OH", "length_ang": 1.95, "bond_order": 0.67, "charge": -0.88, "hydrogen_bonds_accepted": 1, "angle_from_the_leaving_atom": 153}, {"atoms": "Ti6–O9", "group": "OH", "length_ang": 1.937, "bond_order": 0.67, "charge": -0.85, "hydrogen_bonds_accepted": 1, "angle_from_the_leaving_atom": 88}, {"atoms": "Ti6–O10", "group": "O(N)", "length_ang": 2.591, "bond_order": 0.12, "charge": -0.58, "hydrogen_bonds_accepted": 1, "angle_from_the_leaving_atom": 86}, {"atoms": "Ti6–O12", "group": "OH₂", "length_ang": 2.207, "bond_order": 0.28, "charge": -0.74, "hydrogen_bonds_accepted": 0, "angle_from_the_leaving_atom": 78}], "other_changing_bonds": [{"atoms": "O3–H22", "length_ang": 1.174, "bond_order": 0.46}, {"atoms": "O10–H22", "length_ang": 1.238, "bond_order": 0.38}]}, {"point": "intermediate 1", "what": "an intermediate with the bond whole, and a new group other than water on the metal", "molecules": "Ti₂H₁₄N₂O₉ + H₂O", "free_energy_at_25_C_kJ_per_mol": {"ωB97M-V": -36.9, "PBE0-D3(BJ)": -25.7, "r²SCAN-D4": -42.9, "LC-ωPBE-D3(BJ)": -34.8, "ωB97M-V in C-PCM": -47.2}, "energy_without_thermal_terms_by_ωB97M-V_kJ_per_mol": -115.0, "centre": "Ti6", "centre's_charge": 1.39, "centre's_neighbours": [{"atoms": "Ti6–N5", "group": "NH₂(Ti), which leaves", "length_ang": 2.092, "bond_order": 0.53, "charge": -0.97, "hydrogen_bonds_accepted": 0}, {"atoms": "Ti6–O7", "group": "O", "length_ang": 1.66, "bond_order": 1.85, "charge": -0.75, "hydrogen_bonds_accepted": 0, "angle_from_the_leaving_atom": 117}, {"atoms": "Ti6–O8", "group": "OH", "length_ang": 1.916, "bond_order": 0.72, "charge": -0.83, "hydrogen_bonds_accepted": 1, "angle_from_the_leaving_atom": 91}, {"atoms": "Ti6–O9", "group": "OH₂", "length_ang": 2.201, "bond_order": 0.28, "charge": -0.75, "hydrogen_bonds_accepted": 0, "angle_from_the_leaving_atom": 79}, {"atoms": "Ti6–O10", "group": "O(N)", "length_ang": 2.004, "bond_order": 0.53, "charge": -0.63, "hydrogen_bonds_accepted": 0, "angle_from_the_leaving_atom": 128}]}, {"point": "held point 1", "what": "No lower saddle was found for this part, in which Ti6–N5 breaks. In its place this is the structure relaxed with N5–Ti6 held apart, from which DFT falls to the bonded side when it's let go.", "force_left_on_that_bond_eV_per_ang": 0.07, "free_energy_at_25_C_kJ_per_mol": {"ωB97M-V": -18.4, "PBE0-D3(BJ)": -10.3, "r²SCAN-D4": -27.8, "LC-ωPBE-D3(BJ)": -12.8, "ωB97M-V in C-PCM": -23.4}, "energy_without_thermal_terms_by_ωB97M-V_kJ_per_mol": -90.3, "centre": "Ti6", "centre's_charge": 1.39, "centre's_neighbours": [{"atoms": "Ti6–N5", "group": "NH₂(Ti), which leaves", "length_ang": 3.688, "bond_order": 0, "charge": -0.92, "hydrogen_bonds_accepted": 0}, {"atoms": "Ti6–O7", "group": "O", "length_ang": 1.658, "bond_order": 1.85, "charge": -0.75, "hydrogen_bonds_accepted": 0, "angle_from_the_leaving_atom": 174}, {"atoms": "Ti6–O8", "group": "OH₂", "length_ang": 2.145, "bond_order": 0.32, "charge": -0.73, "hydrogen_bonds_accepted": 0, "angle_from_the_leaving_atom": 88}, {"atoms": "Ti6–O9", "group": "OH", "length_ang": 1.929, "bond_order": 0.69, "charge": -0.88, "hydrogen_bonds_accepted": 1, "angle_from_the_leaving_atom": 69}, {"atoms": "Ti6–O10", "group": "O(N)", "length_ang": 2.08, "bond_order": 0.42, "charge": -0.61, "hydrogen_bonds_accepted": 1, "angle_from_the_leaving_atom": 68}, {"atoms": "Ti6–O14", "group": "OH", "length_ang": 1.922, "bond_order": 0.68, "charge": -0.84, "hydrogen_bonds_accepted": 1, "angle_from_the_leaving_atom": 73}]}, {"point": "the products' complex", "molecules": "TiH₁₀NO₆⁺ + TiH₆NO₄⁻", "free_energy_at_25_C_kJ_per_mol": {"ωB97M-V": -100.7, "PBE0-D3(BJ)": -85.3, "r²SCAN-D4": -111.9, "LC-ωPBE-D3(BJ)": -96.0, "ωB97M-V in C-PCM": -114.2}, "energy_without_thermal_terms_by_ωB97M-V_kJ_per_mol": -173.1, "centre": "Ti6", "centre's_charge": 1.5, "centre's_neighbours": [{"atoms": "Ti6–N5", "group": "NH₃(Ti), which leaves", "length_ang": 4.959, "bond_order": 0, "charge": -0.79, "hydrogen_bonds_accepted": 0}, {"atoms": "Ti6–O4", "group": "OH", "length_ang": 1.85, "bond_order": 0.94, "charge": -0.79, "hydrogen_bonds_accepted": 0}, {"atoms": "Ti6–O7", "group": "OH", "length_ang": 1.833, "bond_order": 0.99, "charge": -0.77, "hydrogen_bonds_accepted": 0}, {"atoms": "Ti6–O8", "group": "OH₂", "length_ang": 2.118, "bond_order": 0.36, "charge": -0.74, "hydrogen_bonds_accepted": 0}, {"atoms": "Ti6–O10", "group": "O(N)", "length_ang": 2.042, "bond_order": 0.48, "charge": -0.6, "hydrogen_bonds_accepted": 0}, {"atoms": "Ti6–O13", "group": "OH₂", "length_ang": 2.215, "bond_order": 0.27, "charge": -0.76, "hydrogen_bonds_accepted": 0}, {"atoms": "Ti6–O14", "group": "OH", "length_ang": 1.887, "bond_order": 0.81, "charge": -0.84, "hydrogen_bonds_accepted": 0}]}], "barrier": {"at_25_C_kJ_per_mol": {"ωB97M-V": 18.5, "PBE0-D3(BJ)": 15.4, "r²SCAN-D4": 15.0, "LC-ωPBE-D3(BJ)": 22.0, "ωB97M-V in C-PCM": 23.8}, "range_over_the_methods_kJ_per_mol": 8.8, "that_range_as_percent_of_ωB97M-V's_barrier": 48, "by_ωB97M-V_it_runs": "from intermediate 1 to held point 1", "its_parts_by_ωB97M-V_kJ_per_mol": {"energy_in_a_vacuum": 59.4, "the_continuum": -34.7, "zero_point_energy": -7.4, "thermal_enthalpy": -1.4, "minus_T_times_entropy": 2.6}, "the_same_rise_by_the_structures'_B3LYP-D4_kJ_per_mol": 16.5}, "rates": [{"celsius": 25, "barrier_by_ωB97M-V_kJ_per_mol": 18.5, "log10_of_the_rate_per_second_with_1_mol_per_L_of_etchant": {"ωB97M-V": 9.6, "PBE0-D3(BJ)": 10.1, "r²SCAN-D4": 10.2, "LC-ωPBE-D3(BJ)": 8.9, "ωB97M-V in C-PCM": 8.6}}, {"celsius": 80, "barrier_by_ωB97M-V_kJ_per_mol": 19.1, "log10_of_the_rate_per_second_with_1_mol_per_L_of_etchant": {"ωB97M-V": 10.0, "PBE0-D3(BJ)": 10.5, "r²SCAN-D4": 10.6, "LC-ωPBE-D3(BJ)": 9.5, "ωB97M-V in C-PCM": 9.3}}], "net_reaction": {"about": "That bond's reaction with the neutral reagent, between separate molecules in the continuum with no explicit water, each at 1 mol/L but for water, which is pure. The form of [OH][Ti]([OH])([OH])[NH][Ti]([OH])([OH])[OH] that is used has NH₂(Ti)(Ti) and O(Ti) in place of the named form's NH(Ti)(Ti) and OH(Ti), since none was found that is clearly lower by ωB97M-V. The form of [NH2][Ti]([OH])([OH])[OH] that is used has NH₃(Ti) and O(Ti) in place of the named form's NH₂(Ti) and OH(Ti), since none was found that is clearly lower by ωB97M-V. Against eight measured equilibria, ωB97M-V's net reactions are 28 kJ/mol (109%) too favourable for the four in which HF replaces a borate's OH, and 6 (47%) off on average for the rest.", "smiles": "NO + [OH][Ti]([OH])([OH])[NH][Ti]([OH])([OH])[OH] >> N[O][Ti]([OH])([OH])[OH] + [NH2][Ti]([OH])([OH])[OH]", "free_energy_at_25_C_kJ_per_mol": {"ωB97M-V": -100.0, "PBE0-D3(BJ)": -100.5, "r²SCAN-D4": -110.5, "LC-ωPBE-D3(BJ)": -102.0, "CCSD(T)": -98.9, "ωB97M-V in C-PCM": -106.1}, "energy_without_thermal_terms_by_ωB97M-V_kJ_per_mol": -94.5}, "other_saddles_or_held_points": {"about": "These are the structures' own B3LYP-D4 energies, with no thermal terms, above the reactants' complex. None is on the paths above.", "list": [{"between": ["the reactants' complex", "an intermediate with the bond whole, and a new group other than water on the metal"], "is_a_saddle": true, "energy_kJ_per_mol": 23.0, "changing_bonds_ang": ["Ti–O 3.05"]}, {"between": ["an intermediate with the bond whole, and a new group other than water on the metal", "a side reaction's product"], "is_a_saddle": true, "energy_kJ_per_mol": 49.1, "changing_bonds_ang": ["Ti–O 2.76", "O–H 1.74"]}]}, "starts_in_the_search": 10817, "doubts": ["Some of these results are doubtful; see the notes after them."], "series": ["M(OH)₃–NHM(OH)₃, in which what changes is the element M", "Ti(OH)₂–NHTi(OH)₃, with OH or OOH on the centre, in which what changes is the number of OOH groups on the centre", "Ti(OH)₃–NHTi(OH)₃ with each etchant"], "structures_ang": {"the separate cluster": ["O -1.784 1.946 2.010", "Ti -0.697 1.406 0.672", "O -1.638 1.159 -0.832", "O 0.791 2.394 0.496", "N 0.000 -0.473 1.007", "Ti 0.756 -1.476 -0.692", "O 0.204 -3.247 -0.620", "O 2.405 -1.331 -0.642", "O 0.018 -0.562 -2.168", "H -1.512 2.512 2.752", "H -1.165 0.615 -1.519", "H 1.281 2.616 -0.314", "H 0.718 -0.446 1.741", "H 0.811 -3.989 -0.480", "H -0.771 -1.042 1.382", "H 0.583 -0.082 -2.792"], "the reactants' complex": ["O 0.955 -3.266 -1.699", "Ti 0.643 -1.523 -1.055", "O 1.502 -1.158 0.344", "O 1.674 -0.551 -2.353", "N -0.991 -0.185 -1.413", "Ti -1.484 1.235 0.086", "O -2.927 1.986 -0.232", "O -0.443 2.034 1.507", "O -1.968 -0.293 1.234", "O -0.272 -0.735 3.175", "N 0.834 -0.031 2.670", "O -0.320 2.566 -1.158", "O -1.051 -2.432 0.035", "O 2.200 1.892 -1.453", "H 1.319 -3.962 -1.133", "H 1.223 -0.527 1.807", "H 1.372 -0.557 -3.274", "H -1.831 -0.750 -1.575", "H 2.066 0.964 -1.806", "H -0.214 2.973 1.477", "H -2.891 -0.333 1.528", "H -0.991 -0.603 2.472", "H 1.535 0.029 3.416", "H 0.516 0.931 2.358", "H -0.658 2.712 -2.055", "H 0.659 2.345 -1.256", "H -0.780 -3.125 0.657", "H -1.489 -1.712 0.581", "H 2.625 1.775 -0.589", "H -0.813 0.300 -2.295"], "saddle 1": ["O 0.886 -3.304 -2.054", "Ti 0.649 -1.645 -1.211", "O 1.807 -1.263 0.034", "O 1.346 -0.546 -2.586", "N -1.059 -0.482 -1.069", "Ti -1.702 0.569 0.776", "O -3.223 1.036 0.306", "O -1.384 1.678 2.348", "O -1.989 -1.172 1.576", "O 0.650 0.011 1.710", "N 1.201 1.206 2.148", "O -0.557 2.142 -0.266", "O -0.641 -2.818 0.094", "O 1.811 1.814 -1.392", "H 1.670 -3.420 -2.613", "H 0.374 1.785 2.452", "H 0.902 -0.513 -3.448", "H -1.875 -1.071 -1.265", "H 1.694 0.979 -1.920", "H -1.985 2.421 2.499", "H -2.907 -1.481 1.607", "H 1.337 -0.596 0.878", "H 1.702 1.697 1.391", "H 1.851 1.059 2.934", "H 0.342 2.012 -0.692", "H -0.485 2.948 0.268", "H -0.193 -3.515 0.597", "H -1.166 -2.254 0.754", "H 1.992 2.510 -2.042", "H -1.047 0.215 -1.816"], "intermediate 1": ["O 1.610 -2.821 -1.011", "Ti 0.501 -1.424 -0.338", "O 1.430 -0.540 0.744", "O 1.068 -0.345 -2.174", "N -1.220 -0.030 -0.532", "Ti -1.396 1.297 1.075", "O -2.867 2.037 1.288", "O -0.310 2.580 0.157", "O -2.009 -0.592 2.024", "O -0.220 1.463 2.690", "N 1.145 1.524 2.421", "O -1.029 -2.650 -2.094", "O -0.588 -2.437 0.907", "O 1.648 2.147 -1.567", "H 2.508 -2.880 -0.654", "H 1.672 1.507 3.305", "H 1.849 -0.753 -2.578", "H -2.056 -0.610 -0.642", "H 0.913 2.356 -0.919", "H -0.650 3.483 0.076", "H -1.936 -0.602 2.990", "H 1.428 0.697 1.806", "H 1.372 2.396 1.914", "H 1.311 0.617 -2.005", "H -0.449 -3.163 -2.678", "H -1.493 -2.039 -2.687", "H -1.475 -1.383 1.679", "H -1.158 -3.108 0.502", "H 1.537 2.775 -2.296", "H -1.138 0.498 -1.404"], "held point 1": ["O 1.427 -1.447 -3.537", "Ti 0.527 -0.858 -2.026", "O -1.105 -0.387 -2.683", "O -0.198 -2.170 -0.816", "N 1.010 0.904 -1.467", "Ti 0.479 0.368 2.142", "O 0.279 0.297 3.787", "O -0.615 -1.403 1.624", "O 1.187 2.129 1.793", "O -1.216 1.120 1.202", "N -1.236 2.477 0.913", "O 2.359 -1.308 -0.865", "O -2.892 0.021 -0.649", "O 2.043 -0.629 1.637", "H 0.995 -2.092 -4.120", "H -1.952 2.966 1.470", "H -1.065 -2.505 -1.093", "H 1.852 1.139 -0.945", "H 2.612 -2.244 -0.900", "H -1.577 -1.358 1.737", "H 1.564 2.617 2.540", "H -0.455 -1.714 0.670", "H -1.436 2.634 -0.086", "H -0.278 2.848 1.150", "H 2.270 -1.079 0.116", "H -1.830 -0.229 -2.022", "H -3.228 -0.834 -0.340", "H -2.288 0.333 0.071", "H 2.371 -1.309 2.245", "H 0.397 1.713 -1.546"], "the products' complex": ["O -1.960 -2.100 0.341", "Ti -1.624 -0.989 -1.278", "O -2.662 -1.582 -2.436", "O 3.361 1.769 0.166", "N -3.041 0.360 -0.176", "Ti 1.798 0.956 0.732", "O 1.456 2.135 2.093", "O 0.744 2.007 -0.775", "O -0.987 0.726 -2.042", "O -0.051 0.088 0.751", "N -0.334 -0.735 1.839", "O 0.093 -1.859 -1.618", "O 2.142 -0.443 -0.951", "O 2.391 -0.485 1.796", "H -1.789 -3.044 0.211", "H -1.019 -1.473 1.464", "H 0.207 -2.267 -2.488", "H -3.486 1.053 -0.782", "H 3.818 1.600 -0.672", "H 2.885 -1.046 -0.798", "H -1.630 1.290 -2.494", "H 0.005 1.498 -1.318", "H 0.784 2.008 2.780", "H 0.550 -1.152 2.185", "H 1.324 2.435 -1.423", "H -2.529 0.882 0.539", "H 1.350 -1.027 -1.215", "H -0.764 -0.195 2.603", "H 2.754 -0.257 2.666", "H -3.787 -0.150 0.301"]}, "notes_on_the_results": {"doubts": ["The highest point of the climb is held point 1, and no saddle, so the barrier is only a rough one."]}, "run_times": ["search by a learned potential (OrbMol-v2) plus a model of solvation (30 atoms): 890 s on 32 vCPUs (AMD EPYC).", "convergence of saddles, with the descents to their ends, by B3LYP-D4 in C-PCM water, in PySCF, 7 runs (30 atoms): 488 to 2,771 s each on 16 vCPUs (AMD EPYC, Intel Xeon).", "relaxation of the lowest candidates by B3LYP-D4 in C-PCM water, in PySCF, 8 runs (30 atoms): 86 to 1,836 s each on 16 vCPUs (AMD EPYC, Intel Xeon).", "search by a learned potential (OrbMol-v2) plus a model of solvation, 12 runs (5 to 30 atoms): 11 to 1,459 s each on 16 vCPUs (AMD EPYC, Intel Xeon).", "vibrations by B3LYP-D4 in C-PCM water, in PySCF, 7 runs (30 atoms): 1,209 to 2,350 s each on 32 vCPUs (AMD EPYC).", "def2-TZVPD single points in PySCF, in four functionals in SMD water, and in ωB97M-V also in C-PCM and a vacuum, 12 runs (30 atoms): 1,155 to 1,625 s each on 8 vCPUs (AMD EPYC, Intel Xeon).", "relaxed scan of a bond by B3LYP-D4 in C-PCM water, in PySCF (30 atoms): 1,847 s on 16 vCPUs (Intel Xeon).", "relaxation of the lowest candidates by B3LYP-D4 in C-PCM water, in PySCF, 2 runs (16 atoms): 279 to 288 s each on 8 vCPUs (AMD EPYC).", "vibrations by B3LYP-D4 in C-PCM water, in PySCF, 2 runs (16 atoms): 328 to 346 s each on 16 vCPUs (AMD EPYC).", "def2-TZVPD single points in PySCF, in four functionals in SMD water, and in ωB97M-V also in C-PCM and a vacuum, 8 runs (5 to 16 atoms): 28 to 604 s each on 4 vCPUs (AMD EPYC, Intel Xeon).", "relaxation of the lowest candidates by B3LYP-D4 in C-PCM water, in PySCF, 6 runs (5 to 14 atoms): 19 to 208 s each on 4 vCPUs (AMD EPYC).", "vibrations by B3LYP-D4 in C-PCM water, in PySCF, 6 runs (5 to 14 atoms): 11 to 211 s each on 4 vCPUs (AMD EPYC, Intel Xeon).", "search by a learned potential (OrbMol-v2) plus a model of solvation, 2 runs (5 to 10 atoms): 72 to 238 s each on 4 vCPUs (AMD EPYC)."]}